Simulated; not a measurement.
{"material": "an amorphous solid of 50.4% CaO, 27.3% Al₂O₃, 9.2% BaO, 2.2% Y₂O₃, 4.8% B₂O₃, 6.2% MgO by moles", "nominal_atomic_percent": {"Al": 18.02, "B": 3.15, "Ba": 3.04, "Ca": 16.63, "Mg": 2.04, "O": 55.66, "Y": 1.46}, "how_its_cells_were_made": "The learned potential PET-MAD-S 1.6 cooled 6 melts of about 97 atoms (starting temperature 3400 to 4200 K) at 95 to 110 K/ps, with its pressure corrected to DFT's, to 45% of their starting temperature, and then to 300 K in a few ps. VASP, in r²SCAN+rVV10 without spin, then relaxed each glass's atoms and volume at 0 K. Springs kept the hot anions from pairing. So fast a quench leaves more disorder than a real glass has, and the composition may really crystallise or unmix.", "cell": "Number 6 of 6. One cell's values scatter about the glass's.", "atoms_in_the_cell": {"Al": 17, "B": 3, "Ba": 3, "Ca": 16, "Mg": 2, "O": 54, "Y": 2}, "structure": {"method": "A learned potential's quench, last relaxed in r²SCAN+rVV10 by our DFT code.", "cubic_cell_side_angstrom": 10.898, "positions_angstrom": {"Al": [[10.61, 1.96, 5.31], [8.11, 8.22, 6.67], [3.12, 9.08, 1.99], [8.11, 3.1, 6.07], [9.82, 4.01, 8.96], [6.57, 10.18, 5.49], [4.56, 1.46, 9.49], [9.68, 7.94, 3.86], [8.52, 8.56, 1.04], [3.92, 7.39, 8.19], [1.34, 4.34, 7.13], [9.27, 9.82, 9.28], [10.14, 2.12, 0.74], [8.98, 2.91, 2.84], [2.18, 0.58, 4.31], [4.07, 6.08, 3.21], [3.74, 10.33, 7.01]], "B": [[8.57, 0.51, 6.99], [4.17, 2.27, 3.33], [2.36, 6.07, 10.0]], "Ba": [[0.25, 9.65, 6.38], [2.02, 3.89, 1.13], [1.12, 1.46, 8.83]], "Ca": [[6.9, 0.81, 2.04], [3.0, 0.89, 1.28], [7.51, 2.08, 9.06], [5.23, 2.24, 6.35], [6.34, 8.35, 3.17], [8.52, 5.34, 0.99], [9.69, 5.6, 5.65], [10.87, 10.4, 2.3], [2.64, 4.08, 4.78], [10.67, 7.13, 9.47], [7.3, 6.32, 8.95], [5.47, 3.39, 0.6], [5.97, 9.66, 10.4], [5.09, 6.59, 0.49], [2.11, 7.26, 5.12], [2.5, 9.21, 9.97]], "Mg": [[6.1, 4.19, 3.52], [4.2, 4.39, 8.5]], "O": [[1.32, 6.08, 10.9], [0.65, 4.01, 8.69], [9.93, 1.0, 6.6], [5.33, 2.75, 8.53], [0.76, 1.25, 0.67], [4.69, 2.99, 4.33], [8.61, 0.29, 8.42], [4.44, 4.74, 2.08], [2.76, 2.05, 3.44], [8.97, 3.76, 7.43], [3.44, 5.25, 10.14], [2.54, 0.25, 5.99], [0.44, 0.78, 4.24], [0.14, 9.6, 9.08], [9.73, 7.38, 0.64], [4.82, 1.84, 2.24], [7.87, 6.43, 6.82], [3.87, 5.98, 4.99], [6.56, 8.38, 5.65], [0.76, 3.2, 5.86], [8.81, 8.99, 2.75], [5.29, 10.85, 6.47], [8.19, 10.18, 6.29], [6.78, 4.03, 5.5], [0.92, 5.87, 6.39], [9.55, 2.61, 10.06], [4.69, 8.11, 9.57], [7.38, 3.35, 2.32], [9.17, 1.31, 2.03], [2.15, 5.79, 3.11], [9.69, 6.27, 3.34], [4.01, 9.92, 0.72], [3.29, 8.61, 7.04], [0.48, 8.44, 3.73], [2.64, 10.3, 3.14], [6.85, 8.05, 0.93], [4.08, 7.72, 2.51], [6.02, 6.16, 3.56], [5.99, 1.07, 10.5], [6.57, 5.1, 10.69], [4.98, 6.06, 7.78], [6.42, 10.54, 3.81], [9.49, 7.96, 5.58], [9.25, 5.45, 9.67], [3.62, 0.14, 8.67], [3.39, 2.3, 10.47], [10.16, 3.65, 1.73], [1.61, 8.75, 1.14], [2.29, 6.99, 8.96], [9.22, 2.9, 4.61], [7.53, 1.56, 6.66], [8.6, 9.97, 0.0], [3.02, 3.82, 7.08], [8.57, 8.39, 8.44]], "Y": [[5.97, 6.15, 5.78], [0.62, 6.94, 1.99]]}}, "density": {"method": "The volume that VASP's r²SCAN+rVV10 gave after the learned potential's quench.", "known_error": "It was 4% from the measured density (root mean square) in 45 oxide glasses and dense films.", "g_per_cm3": 3.38}, "thermal_conductivity": {"method": "Calculated by the harmonic theory of Allen and Feldman, in r²SCAN+rVV10 without spin, by our plane-wave PAW DFT code. That relaxed the cell's atoms again at its volume, to 0.003 eV/Å, and found its force constants by perturbation theory, at 500 eV and Γ. They were interpolated to 4×4×4 wavevectors, with the long-ranged forces of the Born charges. A mode's diffusivity sums its couplings to the others by the heat flux, and we gave that sum's delta function a Gaussian's standard deviation of 1.2 meV, which is four spacings of the lower half of the modes. The modes have Bose–Einstein statistics, and the structure is frozen at every temperature. Anharmonicity, the long free paths of sound waves, any electrons' heat and a film's interfaces are left out.", "known_error": "It usually reads low, and it failed its check on films. For about 55 bulk oxide glasses at room temperature, it gave a median 0.8 of the measured value, and 0.65 to 1.1 for eight in ten. About a quarter of those were measured as diffusivities, which we multiplied by our own heat capacities. For 19 oxide and nitride films the median was 0.8 too, but that range was 0.5 to 1.6, and it predicted the changes between one laboratory's films no better than assuming none. In–Zn and In–Ga–Zn oxides read 0.45 to 0.75, and no oxide of Hf or Zr could be checked. Other temperatures are nearly unchecked, and the cold values can be much lower still, as Si₃N₄'s was at 100 K.", "at_300_k_w_per_m_k": 0.921, "along_x_y_and_z_at_300_k_w_per_m_k": [0.867, 0.886, 1.01], "by_temperature_w_per_m_k": {"100 K": 0.467, "150 K": 0.657, "200 K": 0.781, "250 K": 0.864, "300 K": 0.921, "400 K": 0.99, "500 K": 1.03, "600 K": 1.05}}, "dielectric_response": {"method": "Perturbation theory in r²SCAN+rVV10 by our DFT code, on a shifted 2×2×2 mesh, with the ions' part from the harmonic modes at Γ. One soft mode can dominate that part in a cell.", "known_error": "These weren't themselves checked against measurements. In 356 oxide cells both constants were a median 2% above those of a method in VASP, whose static constant erred by about 25% against measured oxides. That one was 1.6 to 1.8 times too high for five of nine films with much La or Zr, and only 0.4 to 0.6 of the four highest measured constants, those of Nb₂O₅, SrTa₂O₆, LaLuO₃ and a bismuth borate.", "electronic_dielectric_constant": 3.02, "static_dielectric_constant": 10.5, "mean_born_charges_e": {"Al": 2.5, "B": 2.13, "Ba": 2.62, "Ca": 2.34, "Mg": 1.96, "O": -1.95, "Y": 3.55}}, "run_times": ["r²SCAN+rVV10 relaxation, perturbation theory with a field and Allen–Feldman sums in our DFT code (97 atoms): 513 s on 16 vCPUs (AMD EPYC)."]}